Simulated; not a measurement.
{"fragment": "cyclo[CH2CHCHCHCHCH]", "formula": "C6H7", "face": "Rh(111)", "about": "Part of a network of reactions for the thermal atomic layer deposition of Rh on itself. The slab was cut from the crystal at rev-vdW-DF2's lattice (a = 3.811 Å), and is 6.6 Å thick, with its lowest 50% of atoms held. In rev-vdW-DF2's tests of this slab with Cl, CO and an adatom, a finer k-mesh than the energies' moved an energy of adsorption by up to 0.01 eV (0.6%), a wider cell (where the site was the same) by 0.04 eV (2.1%), and more held layers by 0.06 eV (3.0%), where the percentages are of those energies' mean size. The clean slab has no moment in rev-vdW-DF2, but r²SCAN+rVV10 has a magnetic state that is 3 meV an atom lower, which isn't used.", "method": "Plane-wave PAW DFT. rev-vdW-DF2 made the structures and vibrations, from starts that learned potentials proposed, and r²SCAN+rVV10, optB88-vdW and RPBE are single points on those structures. optB88-vdW is close kin to rev-vdW-DF2, so their agreement shows little, and RPBE has no dispersion, so it binds large fragments too weakly. A star marks what is adsorbed. Each fragment is alone in its cell on a clean face, where a film that grows is crowded and rough. Energies are electronic, with no zero-point energy unless they say so. The slab is Rh64, with its lowest 32 atoms held, in a cell of 1.01 nm² by 22.5 Å, with a dipole correction. Its k-mesh is 2×2 shifted for structures and 3×3 shifted for energies, which are extrapolated from a Gaussian smearing of 0.2 eV. Each energy had a search for lower electronic states. rev-vdW-DF2's also tested for a magnet, and the other methods have spin only where it found one. Free molecules and solids were relaxed in rev-vdW-DF2 too, in cells and meshes of their own, and each method has one cutoff for them and the slab. Atoms count as bonded within 1.22 times the sum of their covalent radii plus 0.1 Å, and hollows of different stacking aren't told apart. Wavenumbers are with the slab held still, so by the reduced mass the stretch of a bond to one of its atoms is too low, by up to about half where that atom is much the lighter.", "search": "The learned potential PET-MAD relaxed 112 starts, which were made by docking it at random sites. It then tried 96 changes to the lowest. Another learned potential relaxed 144 more starts. DFT relaxed 3 of the proposed structures.", "known_errors": ["Against 9 binding energies of H, O and small molecules on Ru, Rh and Ir, derived from measurements, the mean absolute error was 0.33 eV (29% of the mean size) in rev-vdW-DF2, 0.49 (43%) in r²SCAN+rVV10, 0.33 (29%) in optB88-vdW and 0.29 (25%) in RPBE. In rev-vdW-DF2, all of them were too strong. RPBE's error is mostly that of NH₃ and two alkanes, which it binds too weakly or not at all. In rev-vdW-DF2, 7 differences between them of over 0.2 eV (0.61 on average) were 25% off, and 100% had the right sign. So rev-vdW-DF2 missed our pass mark (0.2 eV and 25%, with differences under 50% off and 85% right in sign). Trends between faces are barely tested. No measured case had a halogen, a precursor or a large ligand, or was on Mo or a compound.", "A random 75 early fragments were searched again, about three times as hard and from another seed. In rev-vdW-DF2 that found a state over 0.1 eV lower (3% of a mean formation energy) in 6 of them, by at most 0.8 eV. The larger ones among them had had about 50 to 65 starts on PET-MAD, where later ones have 112."], "first_starts_that_became_something_else_on_PET-MAD": {"cyclo[CCHCH2CHCHCH]* + H*": 6, "cyclo[CCHCHCH2CHCH]* + H*": 2}, "formation_energy_eV": {"reaction": "6 CH4(g) → cyclo[CH2CHCHCHCHCH]* + 8.5 H2(g)", "rev-vdW-DF2": 4.05, "r²SCAN+rVV10": 4.49, "optB88-vdW": 4.14, "RPBE": 6.49, "range": "2.44 eV, 51% of their mean size (0.44 eV without RPBE)", "signs": "agree"}, "in_rev-vdW-DF2": {"bonded": "C to 1 Rh (×5)", "bonds_to_the_slab_Å": {"C1–Rh(s)": [2.12], "C3–Rh(s)": [2.26], "C5–Rh(s)": [2.14], "C10–Rh(s)": [2.14], "C12–Rh(s)": [2.26]}, "own_bonds_Å": {"C1–C3": 1.46, "C3–C5": 1.43, "C5–C7": 1.51, "C7–C10": 1.51, "C1–C12": 1.46, "C10–C12": 1.43}, "bader_charge_e": -0.09, "bader_charges_e": {"C1": -0.07, "C3": -0.09, "C5": -0.07, "C7": 0.04, "C10": -0.07, "C12": -0.09}, "work_function_eV": {"clean": 5.43, "with_it": 4.37}, "d_band_centre_of_the_bonded_atoms_when_clean_eV": -1.77, "largest_move_of_a_slab_atom_Å": 0.17, "wavenumbers_cm-1": "88 112 120 227 311 334 401 450 530 547 580 764 798 814 826 841 903 905 915 939 988 1051 1113 1117 1125 1282 1288 1357 1360 1373 1391 1429 2699 2830 2997 3000 3021 3030 3031", "poses_and_their_eV_above_it_on_the_structures_mesh": [["C to 1 Rh (×5)", 0.0], ["C to 1 Rh (×6); H to 1 Rh", 0.8]], "structure_Å": "C1 0.00 0.00 2.12; H2 0.85 -0.49 2.61; C3 -1.28 -0.70 2.15; H4 -1.26 -1.77 2.38; C5 -2.52 0.00 2.27; H6 -3.39 -0.58 2.61; C7 -2.52 1.45 2.68; H8 -3.42 1.98 2.27; H9 -2.64 1.52 3.78; C10 -1.26 2.18 2.27; H11 -1.19 3.22 2.61; C12 -0.04 1.46 2.15; H13 0.90 1.98 2.38; Rh(s) 0.46 -0.27 0.07; Rh(s) -2.28 -0.28 0.16; Rh(s) -0.89 2.12 0.16"}, "run_times": ["a search for a fragment's poses with the learned potential PET-MAD (77 atoms): 649 s on 16 vCPUs (AMD EPYC).", "relaxations with a learned potential, and not DFT (77 atoms): 23 s on one shared H100.", "rev-vdW-DF2 relaxation of a slab, 4 runs (64 to 77 atoms): 27 to 150 s each on 16 vCPUs (AMD EPYC).", "rev-vdW-DF2 single point on a slab, with a search for lower electronic states, 3 runs (64 to 77 atoms): 21 to 381 s each on 16 vCPUs (AMD EPYC).", "r²SCAN+rVV10 single point on a slab, with a search for lower electronic states, 2 runs (64 to 77 atoms): 103 to 241 s each on 16 vCPUs (AMD EPYC).", "optB88-vdW single point on a slab, with a search for lower electronic states, 2 runs (64 to 77 atoms): 43 to 71 s each on 16 vCPUs (AMD EPYC).", "RPBE single point on a slab, with a search for lower electronic states, 2 runs (64 to 77 atoms): 26 to 58 s each on 16 vCPUs (AMD EPYC).", "rev-vdW-DF2 force constants of an adsorbate by finite differences in the DFT code, 3 runs (77 atoms): 431 to 511 s each on 16 vCPUs (AMD EPYC)."]}